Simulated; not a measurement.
{"formula": "TlTaOI4", "space_group": "C2", "property": "refractive index and optical absorption", "method": {"name": "r²SCAN+rVV10 by independent particles, moved to HSE06's gap, without excitons, local fields, phonons or spin–orbit coupling", "program": "dft", "known_error": "In our tests on 54 crystals with direct gaps over 1.2 eV, it missed the refractive index measured below the gap by 3% on average, while Abbe numbers were about a quarter too high, and absorption near the edge was often only half the measured."}, "notes": ["Local fields would lower the index and the absorption most for light polarised perpendicular to its layers. In our tests on four layered semiconductors, that index less the one within the layers was 0.2 to 0.6 too high, so a large birefringence may be half the real one, and a small one many times too small or of the wrong sign. If p, d or f levels of Tl and I form a band edge, spin–orbit coupling mixes them, which can brighten a weak or forbidden transition, though not one that parity forbids, and can shrink the spread between polarisations.", "The onsets share the error of HSE06's gap. We have no test on such crystals, and in our tests on other compounds of early transition metals HSE06 was usually wider than the measured gap, mostly an edge of absorption, by 0.4 to 1.0 eV.", "In our tests on five halides of Tl or Pb, HSE06's gap with the coupling was 0.4 to 1.0 eV narrower than the measured one.", "Coordinates of k are in the reciprocal axes of the conventional cell.", "The remaining notes are on the crystal's structure and ground state.", "With spin–orbit coupling a gap in r²SCAN+rVV10 is usually too narrow, so it needn't be nearer the real one than the gap without."], "caution": "Some of these results are doubtful; see the notes after them.", "values": {"refractive_index_at_long_wavelengths": 2.7, "electronic_permittivity": 7.27, "refractive_index_at_589_nm": 3.57, "refractive_index_at_589_nm_by_polarisation": {"along b": 2.92, "perpendicular to the bc plane": 3.61, "along c": 4.09}, "birefringence_at_long_wavelengths": 0.405, "birefringence_at_589_nm": 1.168, "abbe_number": null, "onset_of_direct_absorption_at_1_per_μm_eV": 1.65, "onset_above_band_gap_eV": 0.35, "onset_of_direct_absorption_at_10_per_μm_eV": 2.15, "direct_absorption_at_589_nm_per_μm": 6.2, "efficiency_of_an_ideal_solar_cell_0.5_μm_thick_by_direct_absorption_percent": 21.7}, "structure": {"cell": {"a": 14.495, "b": 3.924, "c": 8.207, "beta": 106.79}, "sites": [["Tl", "2a", 0, 0, 0], ["Ta", "2b", 0, 0.5295, 0.5], ["O", "2b", 0, 0.0026, 0.5], ["I", "4c", 0.1405, 0.497, 0.3327], ["I", "4c", 0.1439, 0.4977, 0.8088]], "relaxed_in": "r²SCAN+rVV10", "starting_structure": "a calculated one, made by putting other elements into a structure from the Materials Project or the Crystallography Open Database and relaxing it with the learned potential PET-OMat"}, "ground_state": {"method": "r²SCAN+rVV10", "program": "dft", "energy_above_hull_meV_per_atom": 0, "magnetic_order": "none"}, "notes_on_the_results": {"notes": ["Every transition is moved up by 0.40 eV, which makes the least direct gap 1.63 eV, as in HSE06. The band gap in HSE06 is 1.30 eV, and without phonons nothing is absorbed between the two.", "The transition across r²SCAN+rVV10's least direct gap, at the zone-boundary point k = (0, 0, 0.5), is weak: its Kane energy 2|p|²/m is 0.79 eV, as a mean over polarisations. The first transition at that point whose mean Kane energy is 1 eV or more lies 0.57 eV higher.", "Some polarisation reaches 1 per μm at 1.63 eV, and at 2.07 eV all of them do, a spread of 0.44 eV. The first polarisation lies at 5° from c and the last along b, 90° apart.", "Up to 9 eV, the mean ε₂, smoothed by 0.1 eV, has peaks of 9.1 at 2.4 eV and 10 at 5.6 eV.", "Light of 589 nm lies above the direct gap, so the index there is the real part of a complex one, which we haven't tested and which can change fast with the wavelength. The mean index doesn't rise from 656 nm to 486, where it is 3.24 and 2.77, so it has no Abbe number.", "Sunlight (AM1.5G) offers 35.8 mA/cm² above the band gap of 1.30 eV, of which a film 500 nm thick on a mirror, with no reflection at its front, absorbs 23.8 by direct transitions. With only the radiative loss of a perfect absorber with that gap, a film's efficiency would be 21.7%. With so indirect a gap a real film also absorbs with a phonon's help, as silicon does, and could be far more efficient.", "Spin–orbit coupling, which is left out, narrows the least direct gap by 0.27 eV, and may move the onsets by as much. The absorption at 589 nm could then be much stronger.", "The remaining notes are on the crystal's structure and ground state.", "At its size, the gap in r²SCAN+rVV10 is typically 20 to 40% too narrow, by our tests, and can be under half the real one."]}, "run_times": {"this_property": ["HSE06 single point with band energies (7 atoms, 80 k-points, bands at 5 k-points): 47 s on 16 vCPUs (AMD EPYC).", "HSE06 single point (7 atoms, 80 k-points): 2.0 min on 16 vCPUs (AMD EPYC).", "r²SCAN+rVV10 single point with independent-particle optics (7 atoms, 144 k-points, 72-point k-mesh for the optics, 95 bands, k·p interpolation between the k-points): 77 s on 4 vCPUs (Intel Xeon).", "r²SCAN+rVV10 single point with independent-particle optics (7 atoms, 144 k-points, 1 k-point for the optics, 17 empty bands): 64 s on 4 vCPUs (Intel Xeon).", "Together these used 55 vCPU-minutes."]}}